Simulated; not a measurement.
{"formula": "FeIr3", "space_group": "P4/mmm", "property": "magnetic ground state among collinear orders", "method": {"name": "r²SCAN", "program": "dft", "known_error": "On metals of V to Ni other than oxides and halides in our tests, it told rightly whether a magnet has a net moment or is an antiferromagnet in 82 of 96, made strong magnets' net moments 14% too large on average, and gave moments to 13 of 22 that have no magnetic order. Its competing phases and elements may have used any of our builds. Put on one zero, their energies agreed within 0.13 meV per atom in nine of ten, but about one magnetic run in fifty ended in another state."}, "notes": ["The moments are spins alone, and a site's is that within a sphere whose radius is about 0.4 of its atom's shortest bond.", "A label such as Ir1 counts that element's sites, in the structure's order.", "The values with spin–orbit coupling rest on a further run, with no atom moved and the spins started along c. All the others leave it out.", "r²SCAN puts the magnetic metals Cr, Fe and Co too low in energy beside many of their compounds, so one that has been made can seem unstable, most of all where that element is among its competing phases.", "Plain r²SCAN's moments in the antiferromagnetic metals that we tested were about right where the measured ones are large, but 1 to 2 μB too high where those are about 2 μB or less. Plain r²SCAN also gives moments, small or large, to many metals that have no magnetic order."], "caution": "Some of these results are doubtful; see the notes after them.", "structure": {"cell": {"a": 2.722, "c": 7.407}, "sites": [["Fe", "1a", 0, 0, 0], ["Ir", "1b", 0, 0, 0.5], ["Ir", "2h", 0.5, 0.5, 0.2412]], "relaxed_in": "r²SCAN", "starting_structure": "a calculated one from the Alexandria database"}, "values": {"magnetic_order": "antiferromagnetic", "kind_of_order_is_decided_in_this_method": true, "net_moment_μB_per_formula_unit": 0.0, "site_moments_μB": {"Fe": [3.05, -3.05], "Ir1": [0.24, -0.24]}, "with_spin_orbit": {"sizes_of_spin_moments_μB": {"Fe": 3.02, "Ir": {"from": 0.0, "to": 0.22}}}, "without_it_on_the_same_k_points": {"sizes_of_spin_moments_μB": {"Fe": 3.05, "Ir": {"from": 0.0, "to": 0.25}}}, "list_of_orders": [{"order": "the ground state's order (spins opposed in all of the Fe–Fe pairs at 2.71 Å and none at 7.50 Å)", "energy_meV_per_magnetic_atom": -54}, {"order": "spins opposed in all of the Fe–Fe pairs at 2.71 Å and half at 7.50 Å", "energy_meV_per_magnetic_atom": -45}, {"order": "spins opposed in all of the Fe–Fe pairs at 2.71 Å and all at 7.50 Å", "energy_meV_per_magnetic_atom": -22}, {"order": "spins opposed in half of the Fe–Fe pairs at 2.71 Å and none at 7.50 Å", "energy_meV_per_magnetic_atom": -22}, {"order": "parallel spins", "energy_meV_per_magnetic_atom": 0}]}, "ground_state": {"method": "r²SCAN", "program": "dft", "energy_above_hull_meV_per_atom": 51}, "notes_on_the_results": {"notes": ["By their coarse meshes of k-points, the list's energies can be several meV off.", "Another structure of this formula, one from the Materials Project in space group I4/mmm, lies 35 meV per atom below the crystal.", "Another structure of this formula, one from the Materials Project in space group Pm-3m, lies 20 meV per atom below the crystal.", "Spins are opposed in all of the Fe–Fe pairs at 2.72 Å and in none at 3.85 Å. The spins form alternating (110) layers, 1.9 Å apart.", "This is the lowest state found from 11 collinear starts. The list's distances and energies, per Fe, are from rougher runs with fewer k-points, on the structure relaxed from parallel spins. With the two compared states relaxed and with the full k-points, this state lies 73 meV per Fe below parallel spins. The list leaves out further states, from +21 up."]}}